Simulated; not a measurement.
{"formula": "Zr3SnO8", "space_group": "P-43m", "property": "phonon spectrum", "method": {"name": "harmonic phonons by finite displacements in r²SCAN", "program": "The DFT code for the forces and phonopy 4.13 for the interpolation, with our own scripts for the force constants and sums", "known_error": "In our tests of r²SCAN on insulators without moments, the highest optical frequency at Γ, without any longitudinal shift, was typically 1.3% from the measured one (91 crystals) and the entropy at 298 K 1.2% (62), with nine in ten within about 6 and 4%, but one soft polar mode was 30% too low."}, "notes": ["The force constants are from frozen waves at 5 distinct wavevectors, on a superlattice that is at least 14 Å across.", "The LO–TO splitting is from Born charges and ε∞ found by perturbation theory with r²SCAN.", "The optical frequencies at Γ are without the shift of the longitudinal modes.", "The sums over the modes are given whether or not the crystal survives to each temperature, and leave out anharmonicity and thermal expansion.", "An instability between the calculated wavevectors could be missed, as could a weak one to a uniform strain.", "The Debye temperature is that of a Debye spectrum with the same mean frequency, and can lie far from the usual one, which rests on the sound waves.", "The dispersion's lines are in the reciprocal axes of the conventional cell, and run from Γ up to the wave that doubles the primitive cell. A point with * is interpolated, which is least sure for the lowest branches, and can make a real mode imaginary. At ζ = 0 the longitudinal modes have their shift for that direction.", "The values leave out spin–orbit coupling.", "The remaining notes are on the crystal's structure and ground state.", "The gap in r²SCAN is typically 20 to 30% too narrow, by our tests."], "structure": {"cell": {"a": 5.128}, "sites": [["Zr", "3c", 0, 0.5, 0.5], ["Sn", "1a", 0, 0, 0], ["O", "4e", 0.2219, 0.2219, 0.2219], ["O", "4e", 0.711, 0.711, 0.711]], "relaxed_in": "r²SCAN", "starting_structure": "a calculated one from the Alexandria database"}, "values": {"has_imaginary_modes": false, "highest_frequency_cm-1": 739, "optical_frequencies_at_gamma_cm-1": [117, 117, 117, 151, 151, 154, 154, 154, 188, 188, 188, 270, 270, 270, 325, 325, 325, 349, 432, 432, 432, 495, 495, 495, 528, 528, 528, 666, 666, 709, 709, 709, 726], "highest_longitudinal_frequency_at_gamma_cm-1": 728, "frequencies_at_zone_boundary_cm-1": {"X": [61, 61, 122, 122, 133, 151, 163, 174, 174, 228, 244, 244, 246, 262, 262, 266, 270, 313, 313, 313, 368, 433, 433, 436, 496, 496, 517, 517, 558, 629, 648, 666, 704, 704, 733, 739], "M": [87, 87, 128, 146, 152, 181, 193, 193, 218, 223, 223, 235, 235, 235, 293, 300, 339, 339, 353, 361, 387, 431, 431, 448, 499, 509, 520, 520, 550, 588, 588, 619, 712, 720, 731, 731], "R": [126, 126, 126, 131, 131, 146, 146, 146, 254, 254, 254, 285, 285, 285, 308, 324, 324, 324, 367, 367, 431, 486, 486, 486, 508, 508, 509, 509, 509, 565, 565, 565, 709, 719, 719, 719]}, "dispersion_cm-1": {"(ζ, 0, 0)": {"ζ = 0": [0, 0, 0, 116, 116, 135, 151, 151, 154, 154, 154, 188, 188, 255, 270, 270, 270, 325, 325, 349, 363, 432, 432, 472, 495, 495, 528, 528, 528, 666, 666, 671, 709, 709, 726, 728], "ζ = 1/4*": [36, 36, 121, 127, 127, 142, 147, 161, 168, 168, 201, 201, 216, 266, 269, 279, 279, 316, 316, 340, 351, 431, 431, 463, 495, 495, 523, 523, 541, 644, 659, 671, 706, 706, 729, 734], "ζ = 1/2": [61, 61, 122, 122, 133, 151, 163, 174, 174, 228, 244, 244, 246, 262, 262, 266, 270, 313, 313, 313, 368, 433, 433, 436, 496, 496, 517, 517, 558, 629, 648, 666, 704, 704, 733, 739]}, "(ζ, ζ, 0)": {"ζ = 0": [0, 0, 0, 116, 116, 135, 151, 151, 154, 154, 154, 188, 188, 255, 270, 270, 270, 325, 325, 349, 363, 432, 432, 472, 495, 495, 528, 528, 528, 666, 666, 671, 709, 709, 726, 728], "ζ = 1/4*": [62, 85, 129, 129, 143, 149, 163, 175, 184, 186, 196, 213, 267, 270, 271, 278, 299, 310, 328, 332, 358, 431, 433, 463, 487, 499, 517, 530, 541, 634, 635, 648, 708, 723, 723, 734], "ζ = 1/2": [87, 87, 128, 146, 152, 181, 193, 193, 218, 223, 223, 235, 235, 235, 293, 300, 339, 339, 353, 361, 387, 431, 431, 448, 499, 509, 520, 520, 550, 588, 588, 619, 712, 720, 731, 731]}, "(ζ, ζ, ζ)": {"ζ = 0": [0, 0, 0, 116, 116, 135, 151, 151, 154, 154, 154, 188, 188, 255, 270, 270, 270, 325, 325, 349, 363, 432, 432, 472, 495, 495, 528, 528, 528, 666, 666, 671, 709, 709, 726, 728], "ζ = 1/4": [92, 92, 141, 141, 143, 149, 174, 174, 191, 205, 205, 250, 250, 287, 287, 288, 298, 315, 334, 334, 380, 434, 434, 468, 492, 492, 519, 534, 534, 615, 626, 626, 717, 719, 719, 735], "ζ = 1/2": [126, 126, 126, 131, 131, 146, 146, 146, 254, 254, 254, 285, 285, 285, 308, 324, 324, 324, 367, 367, 431, 486, 486, 486, 508, 508, 509, 509, 509, 565, 565, 565, 709, 719, 719, 719]}}, "density_of_states": {"bin_width_cm-1": 40, "percent_of_modes": [0, 2, 4, 11, 8, 8, 8, 8, 7, 3, 5, 4, 9, 5, 2, 5, 2, 5, 6]}, "mean_frequency_cm-1": 371, "mean_frequency_by_element_cm-1": {"Zr": 214, "Sn": 197, "O": 452}, "debye_temperature_of_the_mean_frequency_K": 712, "widest_gap_cm-1": 31, "branch_groups": [{"branches": 29, "range_cm-1": [0, 558], "kinetic_energy_percent": {"O": 60, "Zr": 30}}, {"branches": 3, "range_cm-1": [565, 673], "kinetic_energy_percent": {"O": 96}}, {"branches": 4, "range_cm-1": [704, 739], "kinetic_energy_percent": {"O": 95}}], "zero_point_energy_meV_per_atom": 69.0, "vibrational_free_energy_meV_per_atom": {"50 K": 69, "100 K": 68, "200 K": 60, "298 K": 44, "600 K": -38, "1000 K": -202}, "vibrational_entropy_J_per_K_mol_atoms": {"50 K": 0.9, "100 K": 4.0, "200 K": 11.5, "298 K": 18.3, "600 K": 33.1, "1000 K": 45.2}, "isochoric_heat_capacity_J_per_K_mol_atoms": {"50 K": 2.3, "100 K": 7.2, "200 K": 14.7, "298 K": 18.8, "600 K": 23.0, "1000 K": 24.2}, "isochoric_specific_heat_at_298_K_J_per_g_K": 0.433, "mean_on_site_force_constant_N_per_m": {"Zr": 302, "Sn": 440, "O": 223}, "rms_displacement_along_one_axis_at_298_K_Å": {"Zr": 0.061, "Sn": 0.067, "O": 0.08}, "rms_displacement_along_one_axis_at_0_K_Å": {"Zr": 0.033, "Sn": 0.032, "O": 0.055}}, "ground_state": {"method": "r²SCAN", "program": "dft", "energy_above_hull_meV_per_atom": 48, "magnetic_order": "none"}, "notes_on_the_results": {"notes": ["The zone's boundary is listed only where a wave doubles the cell. The softest mode there has 42% of its kinetic energy on Zr, 30% on Sn and 28% on O, and moves the atoms mostly across the wavevector."]}, "run_times": {"this_property": ["r²SCAN single point, 7 runs (12 atoms, 128 k-points): 11 to 23 s each on 4 vCPUs (AMD EPYC), summing to 2.5 min.", "r²SCAN single point, 24 runs: from 10 s (24 atoms, 4×4×4 k-mesh) to 35 s (48 atoms, 32 k-points) on 16 vCPUs (AMD EPYC), summing to 7.3 min.", "r²SCAN DFPT permittivity and Born charges with their ground state (12 atoms, 5×5×5 k-mesh, further k-points of its own for the field's response): 9 s on 4 vCPUs (AMD EPYC 9R45).", "phonopy, phonon spectrum and thermal properties from given force constants (12 atoms): 2 s on 4 vCPUs (Intel Xeon).", "phonopy, phonon density of states from given force constants (12 atoms): 2 s on 4 vCPUs (Intel Xeon).", "phonopy, phonon dispersion from given force constants (12 atoms): 2 s on 4 vCPUs (Intel Xeon).", "Together these used 2.1 vCPU-hours."]}}